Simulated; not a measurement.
{"formula": "GaN", "crystal": "GaN", "space_group": "P6_3mc", "property": "how much a point defect lowers the lattice thermal conductivity", "of": {"defect": "B on N's site", "site": "2b (0.3333, 0.6667, 0.3768)", "charge": 4, "unpaired_electrons": 0, "guest's_distance_from_that_site_in_r²SCAN_Å": 3.05, "masses_amu": {"B": 10.8, "N": 14.0}, "1e20_per_cm3_as_percent_of_the_atoms": 0.11}, "series": ["Defects on N's site in GaN, at a charge of +4, as scatterers of heat", "B on N's site in GaN, at each charge, as a scatterer of heat", "B on N's site in different crystals, at a charge of +4, as a scatterer of heat"], "method": {"programs": "VASP 6.6.1 for the forces, phono3py 4.13 for three-phonon scattering and the Boltzmann equation, FourPhonon 1.3 for four-phonon scattering, and our own scripts for the sum over the three lowest branches, isotope scattering (by Tamura's formula), relaxations, force constants and T-matrix", "steps": ["The defect's spin and starting structure were taken from a separate search of ours in VASP, among several structures. By that search's energies in r²SCAN, set against HSE06's band edges, this is its stable charge for Fermi levels from 0 to 1.15 eV above the valence-band top, in a gap of 3.21 eV.", "It was relaxed in r²SCAN in supercells of 72 and 192 sites, and from r²SCAN's structure in HSE06 and in PBEsol in 72, each at that method's own lattice constants, in a uniform background charge. Since one k-point can distort a defect in the small supercell, r²SCAN relaxed it there with 3 symmetric ones, and the force that one alone then leaves was taken out of the other two methods' relaxations. Its distances and stretching constants are given for the large supercell in r²SCAN, and for the small one in the other two.", "In each of those, force constants were calculated for the guest and its first neighbours, and for any far-moved or spin-bearing atoms and their neighbours, by moves of ±0.02 Å, with symmetry used for equivalent atoms. In r²SCAN's small supercell that was done for the nearest 23 atoms, out to about the second neighbours, and every method takes the outer ones' part from there. HSE06 and PBEsol take the change from the small supercell to the large one from r²SCAN. Further out, to about 9 Å, the change in the force constants comes from the defect's strain and the pure crystal's third-order constants.", "Each phonon's rate of scattering is the T-matrix's, which holds to all orders for one defect in an endless crystal (after Mingo and others, 2010). It's averaged over the defect's orientations, multiplied by the concentration, and added to the phonon's other rates. A rate that is given for a frequency is a weighted mean over the phonons within about 12% of it, each scaled to it as the fourth power (or within about 20% and as the square, for the pure crystal's). So near a sharp resonance it can be far from the rate at that very frequency. Mass and bonds interfere, so their separate parts don't add up to the whole. A resonance here is a frequency at which one scattering channel's phase shift rises through an odd multiple of π/2, where that channel scatters as strongly as it can. It may be sharp or very broad, and is counted only if the shift goes on by at least 0.1π before it falls back. The shifts are found with the crystal's spectrum smoothed over about 0.2% of its highest frequency, so a resonance that needs a sharper feature of that spectrum, such as a flat band's edge, isn't counted. In 200 tests on coarser grids of frequencies and wavevectors, 96% gave the same result within 3%. In the others the lowest resonance moved by up to 60%, or was found on only one grid.", "The pure crystal was relaxed in each method, at 0 K and with no thermal expansion. HSE06's was relaxed in r²SCAN with the hybrid's change in the forces and stress added, as found in a supercell of 72 atoms.", "Its harmonic force constants come from moving each atom by ±0.02 Å, in r²SCAN in a supercell of 192 atoms. HSE06's and PBEsol's are those, plus the method's own difference from r²SCAN in 72 atoms. Each supercell has one k-point, away from Γ, and a cutoff of 420 eV. The dipoles' long-range part has VASP's Born charges in PBEsol, and the electronic permittivity in r²SCAN from our DFT code. It's multiplied by 1.05 in HSE06 and 0.91 in PBEsol, as fitted to their distant force constants.", "Its third- and fourth-order constants were fitted to the forces in small, randomly shaken supercells, in r²SCAN and in PBEsol. HSE06 has no fit of its own. It takes r²SCAN's, with the third order multiplied by 0.99, the ratio of the two methods' cubic forces in one shaken supercell.", "The conductivity is the lattice's alone, with three-phonon, four-phonon and natural isotope scattering, and is a mean over directions unless one is named. Relaxation times were summed over a mesh of 10,935 wavevectors, except in the three lowest branches, which our own script summed over 6,000 distinct ones that crowd towards Γ. There the three- and four-phonon rates are interpolated, with the three-phonon ones near Γ calculated on meshes two and four times as fine. For longer waves than were calculated, both are taken to fall as the square of the frequency. What the full solution of the Boltzmann equation adds to the relaxation times' result was taken from a mesh of 2,025 wavevectors, and the tunnelling between branches was added."], "known_error": "This method missed our pass mark against measurements at 300 K. For 11 impurities that give few free carriers, r²SCAN's added thermal resistivity is typically off by a factor of 1.6, either way, where the mark was 1.5. The worst three are off by 2.5 to 3, and the conductivity itself typically by 22%. Of 21 pairs of their samples that differ clearly, 15 are in the right order. A twelfth impurity gave no result. It's much worse for dopants that give free carriers. For five in Si, 3C-SiC and GaN, the measured added resistivity is typically four times r²SCAN's, and can be far more, probably because the carriers' own scattering is left out. So these values aren't those of a crystal with that many free carriers. The change in the force constants is cut off beyond the nearest atoms, in every method alike. Against r²SCAN's own forces for a frozen sound wave, on ten dopants, that put the bonds' part of the scattering off by about 10% in the middle of the acoustic band, and by a typical factor of 1.5 (2.7 at worst) at the lowest frequencies tested, either way. Against published calculations of 12 defects, r²SCAN's added resistivity is within 40% for nine. For three shallow dopants it's about two to four times smaller than theirs, which we haven't explained."}, "results": {"r²SCAN": {"mean_conductivity_at_300_K_without_free_carriers_W_per_m_K": {"pure": 236, "1e17 per cm³": 233, "1e18 per cm³": 211, "1e19 per cm³": 135, "1e20 per cm³": 50.6, "1e21 per cm³": 16.4}, "defects_per_cm3_that_lower_it_by": {"a tenth": 9.3e+17, "half": 1.5e+19}, "with_1e20_defects_per_cm3": {"fall_at_300_K_percent": 79, "added_thermal_resistivity_at_300_K_m_K_per_kW": 16, "conductivity_at_300_K_with_part_of_the_scattering_W_per_m_K": {"the change of mass alone": 236, "the change of the bonds alone": 50.5}, "other_conductivities_W_per_m_K": {"across c, at 300 K": {"pure": 234, "with_defects": 49.4}, "along c, at 300 K": {"pure": 241, "with_defects": 52.8}, "at 200 K": {"pure": 388, "with_defects": 66.9}, "at 400 K": {"pure": 169, "with_defects": 42.2}, "at 600 K": {"pure": 106, "with_defects": 33.0}, "with boundaries that limit free paths to 20 nm, at 300 K": {"pure": 21.3, "with_defects": 11.6}, "with boundaries that limit free paths to 100 nm, at 300 K": {"pure": 61.5, "with_defects": 18.8}, "with boundaries that limit free paths to 1000 nm, at 300 K": {"pure": 147, "with_defects": 27.0}}, "below_which_half_of_the_heat_is_carried_by_relaxation_times_at_300_K": {"frequency_THz": {"pure": 3.5}, "free_path_nm": {"pure": 350}}, "mean_scattering_rates_of_phonons_at_300_K_per_ns": {"1 THz": {"by_their_mass_alone": 9.2e-05, "in_the_pure_crystal": 1.3}, "1.5 THz": {"by_their_mass_alone": 0.00045, "in_the_pure_crystal": 2.2}, "2 THz": {"by_their_mass_alone": 0.0014, "in_the_pure_crystal": 3.9}, "3 THz": {"by_their_mass_alone": 0.0069, "in_the_pure_crystal": 12}, "4 THz": {"by_their_mass_alone": 0.026, "in_the_pure_crystal": 30}, "6 THz": {"by_their_mass_alone": 0.044, "in_the_pure_crystal": 27}}}, "lowest_resonance": {"frequency_THz": 2.1}, "the_guest's_neighbours": [{"to": "3 N", "distance_Å": 1.49, "stretching_constant_eV_per_Å2": 13.9}, {"to": "3 Ga", "distance_Å": 2.27, "stretching_constant_eV_per_Å2": 7.1}, {"to": "2 Ga", "distance_Å": 2.66, "stretching_constant_eV_per_Å2": 2.9}, {"to": "1 Ga", "distance_Å": 4.15, "stretching_constant_eV_per_Å2": 0.3}, {"to": "1 Ga", "distance_Å": 4.92, "stretching_constant_eV_per_Å2": 0.1}], "N's_neighbours_in_the_pure_crystal": [{"to": "4 Ga", "distance_Å": 1.95, "stretching_constant_eV_per_Å2": 8.2}], "principal_stiffnesses_against_moving_that_atom_alone_eV_per_Å2": {"B": [15.7, 32.3, 33.6], "N in the pure crystal": [19.4, 19.4, 19.5]}}, "HSE06": {"mean_conductivity_at_300_K_without_free_carriers_W_per_m_K": {"pure": 234, "1e17 per cm³": 232, "1e18 per cm³": 211, "1e19 per cm³": 138, "1e20 per cm³": 53.9, "1e21 per cm³": 18.0}, "defects_per_cm3_that_lower_it_by": {"a tenth": 1e+18, "half": 1.6e+19}, "with_1e20_defects_per_cm3": {"fall_at_300_K_percent": 77, "added_thermal_resistivity_at_300_K_m_K_per_kW": 14, "conductivity_at_300_K_with_part_of_the_scattering_W_per_m_K": {"the change of mass alone": 234, "the change of the bonds alone": 53.9}, "other_conductivities_W_per_m_K": {"across c, at 300 K": {"pure": 235, "with_defects": 53.5}, "along c, at 300 K": {"pure": 234, "with_defects": 54.9}, "at 200 K": {"pure": 390, "with_defects": 72.5}, "at 400 K": {"pure": 167, "with_defects": 44.6}, "at 600 K": {"pure": 104, "with_defects": 34.4}, "with boundaries that limit free paths to 20 nm, at 300 K": {"pure": 21.5, "with_defects": 11.7}, "with boundaries that limit free paths to 100 nm, at 300 K": {"pure": 60.9, "with_defects": 18.8}, "with boundaries that limit free paths to 1000 nm, at 300 K": {"pure": 144, "with_defects": 27.5}}, "below_which_half_of_the_heat_is_carried_by_relaxation_times_at_300_K": {"frequency_THz": {"pure": 3.4}, "free_path_nm": {"pure": 370}}, "mean_scattering_rates_of_phonons_at_300_K_per_ns": {"1 THz": {"by_their_mass_alone": 8.7e-05, "in_the_pure_crystal": 1.2}, "1.5 THz": {"by_their_mass_alone": 0.00043, "in_the_pure_crystal": 2.1}, "3 THz": {"by_their_mass_alone": 0.0064, "in_the_pure_crystal": 12}, "4 THz": {"by_their_mass_alone": 0.023, "in_the_pure_crystal": 30}, "6 THz": {"by_their_mass_alone": 0.042, "in_the_pure_crystal": 29}}}, "lowest_resonance": {"frequency_THz": 2.3}, "the_guest's_neighbours": [{"to": "1 N", "distance_Å": 1.49, "stretching_constant_eV_per_Å2": 14.3}, {"to": "2 N"}, {"to": "3 Ga", "distance_Å": 2.26, "stretching_constant_eV_per_Å2": 7.5}, {"to": "2 Ga", "distance_Å": 2.66, "stretching_constant_eV_per_Å2": 3.1}, {"to": "1 Ga", "distance_Å": 4.16, "stretching_constant_eV_per_Å2": 0.4}, {"to": "1 Ga", "distance_Å": 4.86, "stretching_constant_eV_per_Å2": 0.1}], "N's_neighbours_in_the_pure_crystal": [{"to": "3 Ga", "distance_Å": 1.94, "stretching_constant_eV_per_Å2": 8.1}, {"to": "1 Ga", "distance_Å": 1.95, "stretching_constant_eV_per_Å2": 7.6}], "principal_stiffnesses_against_moving_that_atom_alone_eV_per_Å2": {"B": [16.5, 34.4, 35.6], "N in the pure crystal": [19.4, 19.7, 19.7]}}}, "structure": {"host": {"cell_in_Å": {"r²SCAN": {"a": 3.189, "c": 5.193}, "HSE06": {"a": 3.184, "c": 5.18}, "PBEsol": {"a": 3.181, "c": 5.182}}, "sites_in_r²SCAN": [["Ga", "2b", 0.3333, 0.6667, 0.0], ["N", "2b", 0.3333, 0.6667, 0.3768]], "starting_structure": "a calculated one from the Materials Project"}, "the_guest's_place_in_r²SCAN_as_fractions_of_the_cell": [0.003, 0.998, 0.847], "nearby_atoms_in_r²SCAN_in_Å_from_the_guest_with_x_along_a_and_y_in_the_plane_of_a_and_b": [["B", 0.0, 0.0, 0.0], ["N", 1.3, 0.74, 0.07], ["N", -1.29, 0.74, 0.09], ["N", 0.01, -1.49, 0.07], ["Ga", 1.78, -1.03, 0.95], ["Ga", -0.01, 2.07, 0.93], ["Ga", -1.8, -1.03, 0.93], ["Ga", 1.58, 0.86, -1.96], ["Ga", 0.04, -1.8, -1.96], ["Ga", -1.61, 0.93, -1.93], ["N", 0.0, 1.84, -2.48], ["N", -1.6, -0.92, -2.48], ["N", -0.01, 1.86, 2.8], ["N", 1.6, -0.93, 2.81], ["N", -1.62, -0.93, 2.8]]}, "notes": {"on all the methods": ["These values are for this defect alone, spread at random, with no clusters or precipitates. The higher concentrations may be far more than the crystal can dissolve.", "A charged defect comes with free carriers or with other defects that balance its charge, and their own scattering is left out, as is any heat that carriers conduct. For a shallow dopant, the free carriers can scatter more than the dopant does.", "The charge's pull on the ions is included only within the supercell. In 16 tests in r²SCAN, carrying it on to 11 Å by Coulomb's law typically raised the added resistivity by about 10% (from −4 to +21%), so it's probably a little low here, unless other charges screen that pull. The rates at the lowest frequencies typically rose by half, and at most nearly threefold, while some others fell. In 56 more tests it moved the lowest resonance by over 10% in about a tenth, and at most by a factor of two.", "In r²SCAN the guest has moved 3.0 Å off the site of the N that it replaces, so it isn't a plain substitution, and is more like an interstitial beside a vacancy.", "Spin–orbit coupling is left out.", "In r²SCAN, the added resistivity at 1e20 per cm³ changes by 2.2% without the finest mesh of wavevectors, by relaxation times, and by 3% if the second neighbours' own force constants come from the strain alone.", "In the small supercell, one k-point leaves a force of up to 0.28 eV/Å in r²SCAN on the structure that was relaxed with several. So the defect feels its periodic images strongly there, and the other methods' differences from r²SCAN are less sure.", "The pure crystal's own force constants and scattering rates were calculated once beforehand, in 599 core-hours, which the runs below leave out.", "VASP prints its BRMIX warning once in a charged cell's first, rough run, since that starts from neutral atoms' density. That one is harmless."], "on r²SCAN": ["One distortion of the atoms around the defect is nearly unstable, with 4.9% of its stiffness in the pure crystal. Small errors in the force constants then matter much, so these values are rough."], "on HSE06": ["Force constants that should be equal differ from their mean by up to 0.72 eV/Å², or 3.8% of a host atom's stiffness, so they are rough."]}, "run_times": ["r²SCAN relaxation in VASP, 6 runs (72 to 192 atoms): 650 to 3,468 s each on 32 vCPUs (AMD EPYC).", "r²SCAN relaxation in VASP (72 atoms): 188 s on 16 vCPUs (AMD EPYC).", "r²SCAN force constants in VASP, 6 runs (72 atoms): 1,605 to 2,722 s each on 16 vCPUs (AMD EPYC, Intel Xeon).", "the change in the force constants, and the supercell's stability, 14 runs: 1 to 2 s each on 4 vCPUs (AMD EPYC, Intel Xeon).", "r²SCAN force constants in VASP, 11 runs (192 atoms): 2,452 to 4,658 s each on 32 vCPUs (AMD EPYC, Intel Xeon).", "the T-matrix, and the Boltzmann equation in phono3py, 2 runs: 191 to 220 s each on 16 vCPUs (Intel Xeon).", "the scattering's phase shifts, for any resonances, 2 runs: 70 to 74 s each on 16 vCPUs (Intel Xeon).", "HSE06 relaxation in VASP (72 atoms): 1,608 s on 32 vCPUs (AMD EPYC).", "HSE06 force constants in VASP, 14 runs (72 atoms): 1,273 to 1,986 s each on 32 vCPUs (AMD EPYC, Intel Xeon).", "PBEsol relaxation in VASP, 2 runs (72 atoms): 307 to 525 s each on 16 vCPUs (AMD EPYC, Intel Xeon).", "PBEsol force constants in VASP, 2 runs (72 atoms): 762 to 2,950 s each on 16 vCPUs (AMD EPYC, Intel Xeon)."]}